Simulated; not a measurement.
{"formula": "In2CrVO6", "space_group": "R3", "property": "orbital make-up of the electronic states", "method": {"name": "r²SCAN+U (U = 1 eV on Cr and 1 eV on V), with Löwdin's projections of the states", "program": "our DFT code", "known_error": "In our tests on eleven compounds of Cr to Ni, VASP's U, which acts on other orbitals than our DFT code's, gave the d states 1 to 9 points more of the valence edge, in one made the lowest empty state another band's, and moved the d states' centre up by up to 0.4 eV and the anion's p down by up to 0.6 in the five where those were compared, while another choice of orbitals often changes a share by 10 to 60% of itself."}, "notes": ["Our DFT code projects the states on free atoms' orbitals, made orthogonal by Löwdin's method, and our own script averages over energy, so counts and shares are approximate.", "A shell's centre is the mean energy of the middle 80% of its filled states, over all its element's atoms, and its marks are the means around their 10% and 90% points. Its count includes its share of the bonds, so a formally empty shell has one too.", "What a shell has below the lowest energy that is counted, as in the 2s bands of N, O and F, is left out, so its count can be short.", "Energies are from the valence-band top, and states are counted down to −12 eV, or −17 for In 5s. A shell may have gaps between its marks, so its centre is a mean and needn't be a level. Weight in a distant band can pull a mark far out, and the centre too.", "The U lowers the filled states of the shell that it acts on and raises the empty ones, so these figures depend on its size.", "The shares of the highest filled and the lowest empty state are means over any states that are degenerate with them. Those within 0.3 eV can differ, since a flatter band nearby can outweigh that state.", "The rest of the states lies in shells that aren't named, such as most elements' outer s, or in no orbital, as between the atoms. Most metals' empty p shells aren't projected on, so their neighbours' counts and shares take in part of that weight.", "These states are calculated without spin–orbit coupling, which would split In 5p.", "The remaining notes are on the crystal's structure and ground state.", "In our tests on oxides, the gap in r²SCAN with a U missed measured ones by 0.5 eV on average, and was about as often too wide as too narrow.", "r²SCAN+U can choose the wrong magnetic order, or give one to a crystal that really has none."], "caution": "The crystal's structure or ground state is in some doubt; see the notes after the results.", "values": {"filled_shells": {"In 5s": {"electrons_per_atom": 0.6, "centre_eV": -6.32, "lower_mark_eV": -7.4, "upper_mark_eV": -2.9}, "In 5p": {"electrons_per_atom": 0.7, "centre_eV": -4.82, "lower_mark_eV": -6.3, "upper_mark_eV": -2.6}, "Cr 3d": {"electrons_per_atom": 4.1, "centre_eV": -2.86, "lower_mark_eV": -5.9, "upper_mark_eV": -1.1}, "V 3d": {"electrons_per_atom": 3.1, "centre_eV": -2.18, "lower_mark_eV": -5.7, "upper_mark_eV": -0.1}, "O 2p": {"electrons_per_atom": 5.0, "centre_eV": -3.94, "lower_mark_eV": -6.2, "upper_mark_eV": -2.2}}, "shares_within_0.3_eV_of_the_valence_band_top_percent": {"V 3d": 70, "O 2p": 21, "Cr 3d": 5, "In 5p": 1, "In 5s": 1, "the rest": 1}, "shares_within_0.3_eV_of_the_conduction_band_bottom_percent": {"V 3d": 80, "O 2p": 9, "Cr 3d": 5, "In 5s": 3, "In 5p": 1, "the rest": 2}, "shares_of_the_highest_filled_state_percent": {"V 3d": 70, "O 2p": 26, "Cr 3d": 2, "In 5p": 1, "the rest": 1}, "shares_of_the_lowest_empty_state_percent": {"In 5s": 29, "V 3d": 25, "O 2p": 12, "Cr 3d": 1, "In 5p": 1, "the rest": 33}, "other_spins_edge_below_the_valence_band_top_eV": 1.95, "other_spins_edge_above_the_conduction_band_bottom_eV": 0.18, "top_and_bottom_have_opposite_spins": false}, "structure": {"cell": {"a": 5.28, "c": 13.884}, "sites": [["In", "3a", 0, 0, 0], ["In", "3a", 0, 0, 0.499], ["Cr", "3a", 0, 0, 0.7122], ["V", "3a", 0, 0, 0.2145], ["O", "9b", 0.0534, 0.7042, 0.7842], ["O", "9b", 0.0547, 0.3533, 0.2852]], "relaxed_in": "r²SCAN+U (U = 1 eV on Cr and 1 eV on V)", "starting_structure": "a calculated one from the Alexandria database"}, "ground_state": {"method": "r²SCAN+U", "program": "our DFT code", "energy_above_hull_meV_per_atom": 46, "magnetic_order": "ferromagnetic", "kind_of_order_is_decided_in_this_method": false}, "notes_on_the_results": {"notes": ["The remaining notes are on the crystal's structure and ground state.", "The magnetic order is undecided, since the lowest states are too close to rank with confidence.", "The gap depends on the order: in r²SCAN+U and on the same k-points, another state, with opposed spins and no net moment, has a gap that is 0.05 eV wider.", "The electrons with a U may settle in several states, and this is the lowest that a search found in this cell."]}, "run_times": {"this_property": ["Our DFT code, r²SCAN+U single point with density of states (10 atoms, 6×6×6 k-mesh, 13×13×13 k-mesh for the density of states, spin-polarised): 46 s on 16 vCPUs (AMD EPYC)."]}}